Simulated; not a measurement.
{"molecule": "CdBr", "what": "The cross section and rate for the ionisation of cadmium monobromide by electrons, with its polarisability, in the gas", "formula": "BrCd", "about": "Each species is calculated as one molecule in vacuum, in its lowest form found. Molecules are chosen to fill series, and some have never been made.", "series": ["The ions of MBr, in the gas", "The ions of CdX, in the gas"], "method": {"structure": "The lowest form found of the neutral, a doublet, from starts that the learned potential OrbMol-v2 proposed. It was relaxed in ωB97X-D3(BJ), in PySCF.", "cross_section": "The binary-encounter-Bethe (BEB) model of Kim and Rudd (Phys. Rev. A 50, 3954), a formula with no fitted constant, on the binding and kinetic energies of Hartree–Fock orbitals from PySCF 2.15.1. Those are in def2-TZVP. The level with the largest share (98%) of the orbital that ωB97X-D3(BJ)'s ion lacks is moved to ωB97M-V's vertical ionisation energy, as is any that lies above that, and the others keep Hartree–Fock's energies, which are often too deep. The rates depend strongly on those levels, so they're rougher than the peak. It's the total over all the ions that a collision gives, but leaves out excitation followed by autoionisation. Orbitals of like energies are listed together. Atoms beyond Ne have that basis uncontracted, and SBKJC core potentials, after Huo and Kim (Chem. Phys. Lett. 319, 576). Ionisation from those cores is left out.", "on_G₀W₀'s_levels": "The same sum, on ωB97X-D3(BJ)'s orbitals in that basis, with their binding energies from PySCF's G₀W₀ (density-fitted, by analytic continuation), and with no level moved. Each estimates a band of the photoelectron spectrum, without spin–orbit coupling, though beyond about 20 eV a real band often breaks up into satellites. Levels that DFT puts deeper than 40 eV only keep DFT's energies, and are marked so. A level's make-up is Löwdin's, in the free atoms' orbitals. Each spin has levels of its own, which only roughly stand for the ion's multiplets.", "dipole_and_polarisability": "ωB97M-V without its VV10 term, in PySCF, with all electrons in x2c-TZVPPall and diffuse functions. The polarisability is the electronic part alone, from the dipole in small static fields."}, "checks_against_measurements": ["On 13 measured peak cross sections of main-group molecules (etchants, CO2 and halides of Si, Ga, Ge and Sn), BEB on Hartree–Fock's levels is off by a mean of 1.54 Å² (20.6%), and it misses the limits that were set beforehand (20% in values, 50% in their differences, and 85% of those with the right sign). Its mean signed error is -9.8%, and its largest is 3.71 Å². Its differences between related molecules are 38% off, and 10 of the 11 that are clearly not zero have the right sign. On those 13, BEB on G₀W₀'s levels is off by 22.7%, and misses the limits too. On 7 more (alcohols, oxides of nitrogen and C2H2), which are too few to judge, the two are off by 12.5% and 20.6%, or 16.1% and 19.5% with a rough value for SiMe4.", "The rates, and the cross sections away from the peak, aren't checked.", "On 240 measured photoelectron bands up to 20 eV, of 50 small closed-shell molecules with no metal (matched in order), G₀W₀ is off by a mean of 0.24 eV (1.6%) and at most 1.0 eV, which passes the limit of 3% that was set beforehand. On 58 measured first bands of closed shells, many with heavy atoms, G₀W₀ is off by a mean of 0.15 eV (1.3%) and at most 0.5 eV, which passes the limit of 3% that was set beforehand. Radicals' aren't checked.", "On 16 measured polarisabilities (of hydrides, halides, three metallocenes and OsO4), ωB97M-V is off by a mean of 0.31 Å³ (3.6%), which passes the limit of 6% that was set beforehand, as do its trends. It had no case like this one, so this counts as unchecked."], "vertical_ionisation_energy_eV": {"ωB97M-V": 8.42, "PBE0-D3(BJ)": 8.51, "r²SCAN-D4": 8.62, "B2GP-PLYP-D3(BJ)": 8.51, "CCSD(T)": 8.51}, "Hartree–Fock_orbitals_[binding_eV,kinetic_eV,electrons]": [[8.4, 14.5, 1, "moved to the ionisation energy"], [10.5, 17.9, 4], [11.3, 19.3, 1], [12.2, 19.1, 1], [21.5, 106.7, 10], [26.7, 15.4, 2], [86.3, 82.2, 6], [130.6, 55.0, 2]], "BEB_cross_section_Å²": {"10 eV": 0.246, "12 eV": 1.06, "15 eV": 2.65, "20 eV": 4.57, "30 eV": 6.9, "50 eV": 8.52, "70 eV": 8.65, "100 eV": 8.19, "200 eV": 6.42, "500 eV": 3.82, "1000 eV": 2.34}, "its_peak": {"eV": 63, "Å²": 8.68}, "BEB_rate_coefficient_for_Maxwellian_electrons_m³_per_s": {"kT = 2 eV": {"value": 5.2e-16, "with_the_methods'_highest_and_lowest_ionisation_energies": [4.8e-16, 5.2e-16]}, "kT = 3 eV": {"value": 3.4e-15, "with_the_methods'_highest_and_lowest_ionisation_energies": [3.3e-15, 3.4e-15]}, "kT = 5 eV": {"value": 1.8e-14, "with_the_methods'_highest_and_lowest_ionisation_energies": [1.7e-14, 1.8e-14]}, "kT = 10 eV": {"value": 7.5e-14, "with_the_methods'_highest_and_lowest_ionisation_energies": [7.4e-14, 7.5e-14]}}, "on_G₀W₀'s_levels": {"G₀W₀_levels_[binding_eV,kinetic_eV,electrons,make-up]": [[8.4, 17.0, 1, "61% Cd 5s, 28% Br 4p"], [10.1, 18.5, 4, "98% Br 4p"], [11.1, 20.0, 1, "72% Br 4p, 22% Cd 5s"], [11.8, 20.3, 1, "65% Br 4p, 30% Cd 5s"], [18.7, 104.9, 8, "98% Cd 4d"], [18.9, 106.4, 2, "100% Cd 4d"], [23.0, 14.8, 2, "94% Br 4s"], [75.2, 82.6, 6, "100% Cd 4p", "DFT's"], [115.5, 55.8, 2, "100% Cd 4s", "DFT's"]], "BEB_cross_section_Å²": {"10 eV": 0.227, "12 eV": 1.24, "15 eV": 2.89, "20 eV": 4.92, "30 eV": 7.6, "50 eV": 9.36, "70 eV": 9.48, "100 eV": 9.0, "200 eV": 7.06, "500 eV": 4.2, "1000 eV": 2.57}, "its_peak": {"eV": 62, "Å²": 9.52}, "BEB_rate_coefficient_for_Maxwellian_electrons_m³_per_s": {"kT = 2 eV": 5.7e-16, "kT = 3 eV": 3.7e-15, "kT = 5 eV": 2e-14, "kT = 10 eV": 8.3e-14}, "agreement": "Its first level, at 8.43 eV, is within 1% of ωB97M-V's vertical ionisation energy without its spin–orbit shift. Its peak is 10% above that on Hartree–Fock's levels, and its rate at kT = 3 eV is 10% above theirs."}, "in_ωB97M-V": {"dipole_moment_D": 3.35, "mean_polarisability_Å³": 9.93}, "atoms_in_ωB97X-D3(BJ)_Å": "Cd 0.000 0.000 0.000; Br -2.444 -0.216 -0.377", "run_times": ["ωB97X-D3(BJ) relaxations of a neutral species, with its vibrations, and its single points in four functionals and with spin–orbit coupling, and its ions at that structure, its Hartree–Fock orbitals and its dipole in small fields, in PySCF (2 atoms): 125 s on 4 vCPUs (AMD EPYC).", "ωB97X-D3(BJ) single points of a neutral and its cation, with the neutral's Hartree–Fock orbitals and G0W0 levels, in PySCF (2 atoms): 32 s on 4 vCPUs (AMD EPYC)."]}